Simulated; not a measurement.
{"formula": "SmPd2Ga2", "space_group": "I4/mmm", "property": "plasma frequency and Fermi velocity", "method": {"name": "r²SCAN", "program": "Our DFT code and BoltzTraP2 26.3.1", "known_error": "In our tests on 28 metals, its plasma frequencies missed the measured ones by 13% in the median and were mostly too high, most of all in the magnets Fe and FeSn, at 1.7 and 2.6 times the measured."}, "notes": ["BoltzTraP2 interpolated the bands from 525 irreducible k-points. The sums over the Fermi surface are at 300 K, without spin–orbit coupling. The plasma frequency is Drude's, unscreened. All electrons are taken to have one mean free path λ, which isn't calculated. Correlations that make electrons heavier are left out.", "The remaining notes are on the crystal's structure and ground state.", "A real form can lie above another if it is made at high pressure or temperature. DFT can also misrank two forms, as r²SCAN puts rutile above anatase, and hcp Co above bcc.", "Sm is calculated as trivalent, with its 4f electrons held in the core, so their moment and levels are left out. Its PAW file is pslibrary's, regenerated with an added f projector that was set by agreement with VASP."], "caution": "The crystal's structure or ground state is in some doubt; see the notes after the results.", "structure": {"cell": {"a": 4.219, "c": 10.456}, "sites": [["Sm", "2a", 0, 0, 0], ["Pd", "4d", 0, 0.5, 0.25], ["Ga", "4e", 0, 0, 0.3792]], "relaxed_in": "r²SCAN", "starting_structure": "a measured one from the Crystallography Open Database"}, "values": {"plasma_frequency_eV": 5.43, "rms_fermi_velocity_1e5_m_per_s": 5.71, "resistivity_times_mean_free_path_1e-16_ohm_m2": 10.1, "lowest_plasma_frequency_eV": 5.34, "highest_plasma_frequency_eV": 5.61, "resistivity_times_mean_free_path_along_best_axis_1e-16_ohm_m2": 9.4, "resistivity_times_mean_free_path_along_worst_axis_1e-16_ohm_m2": 11.9}, "ground_state": {"method": "r²SCAN", "program": "our DFT code", "energy_above_hull_meV_per_atom": 26, "magnetic_order_without_4f_moments": "none"}, "notes_on_the_results": {"notes": ["The plasma frequency is 5.34 eV in the ab plane and 5.61 along c, with a root mean square of 5.43. On their own k-mesh, these sums have 0.65 states per eV and atom at the Fermi level.", "The resistivity times λ is 9.40 × 10⁻¹⁶ Ω m² in the ab plane and 11.9 along c, with a harmonic mean of 10.1.", "The remaining notes are on the crystal's structure and ground state.", "Another structure of this formula, one built by analogy with a form of CePd₂Ga₂, in space group P4/nmm, lies 21 meV per atom below the crystal."]}, "run_times": {"this_property": ["Our DFT code, r²SCAN single point with band energies, 4 runs (5 atoms, 512 k-points): from 12 s (bands at 89 k-points) to 28 s (bands at 320 k-points) on 4 vCPUs (AMD EPYC), summing to 73 s.", "Our DFT code, r²SCAN single point with band energies (5 atoms, 512 k-points, bands at 525 k-points): 14 s on 16 vCPUs (AMD EPYC).", "BoltzTraP2, band interpolation and Boltzmann transport, 3 runs (5 atoms, 5 bands): from 8 s (89 irreducible k-points) to 11 s (525 irreducible k-points) on 4 vCPUs (AMD EPYC), summing to 27 s.", "Together these used 10 vCPU-minutes."]}}